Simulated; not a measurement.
{"formula": "RhPt3Zn4", "space_group": "P4/mmm", "property": "orbital make-up of the electronic states", "method": {"name": "r²SCAN, with Löwdin's projections of the states", "program": "our DFT code", "known_error": "In our tests on 61 crystals, our DFT code and VASP agreed within 0.05 eV on a centre and 1 point on a share nine times in ten, but another choice of orbitals often changes a share by 10 to 60% of itself, and typically moves a centre by 0.1 eV, or by 0.3 for an early metal's d and 0.7 for a metal's p."}, "notes": ["Our DFT code projects the states on free atoms' orbitals, made orthogonal by Löwdin's method, and our own script averages over energy, so counts and shares are approximate.", "A shell's centre is the mean energy of the middle 80% of its filled states, over all its element's atoms, and its marks are the means around their 10% and 90% points. Its count includes its share of the bonds, so a formally empty shell has one too.", "In our tests against measurement (in arXiv:1505.05245 and arXiv:2007.11150), r²SCAN put the d states of Zn and Cd 1.6 to 3.2 eV too high.", "Energies are from the Fermi level, and states are counted down to −12 eV, or −17 for Zn 3d. A shell may have gaps between its marks, so its centre is a mean and needn't be a level. Weight in a distant band can pull a mark far out, and the centre too.", "Densities of states are of both spins, and are converged to about 5%, except beside narrow peaks and in dips. Those at the Fermi level are averaged over about 0.1 eV, so beside a steep edge they take in its tail.", "These states are calculated without spin–orbit coupling, which would split Pt 5d."], "caution": "Some of these results are doubtful; see the notes after them.", "values": {"filled_shells": {"Rh 4d": {"electrons_per_atom": 8.8, "centre_eV": -2.39, "lower_mark_eV": -5.3, "upper_mark_eV": -1.2}, "Pt 5d": {"electrons_per_atom": 9.3, "centre_eV": -3.66, "lower_mark_eV": -6.5, "upper_mark_eV": -1.8}, "Zn 3d": {"electrons_per_atom": 10.0, "centre_eV": -7.48, "lower_mark_eV": -8.0, "upper_mark_eV": -6.3}}, "states_at_the_fermi_level_per_eV_per_atom": 0.19, "mean_states_per_eV_per_atom_in_ranges_from_the_fermi_level": {"−1.5 to 0 eV": 0.38, "−0.3 to 0 eV": 0.15, "0 to 0.3 eV": 0.25, "0 to 1.5 eV": 0.33}, "shares_at_the_fermi_level_percent": {"Pt 5d": 33, "Rh 4d": 13, "Zn 3d": 2, "the rest": 52}, "states_at_the_fermi_level_per_eV_per_atom_of_its_element": {"Rh 4d": 0.2, "Pt 5d": 0.16, "Zn 3d": 0.007}}, "structure": {"cell": {"a": 4.284, "c": 6.039}, "sites": [["Rh", "1a", 0, 0, 0], ["Pt", "1b", 0, 0, 0.5], ["Pt", "1c", 0.5, 0.5, 0], ["Pt", "1d", 0.5, 0.5, 0.5], ["Zn", "4i", 0, 0.5, 0.2457]], "relaxed_in": "r²SCAN", "starting_structure": "a calculated one from the Alexandria database"}, "ground_state": {"method": "r²SCAN", "program": "our DFT code", "energy_above_hull_meV_per_atom": 14, "magnetic_order": "none"}, "notes_on_the_results": {"notes": ["Within 1.5 eV of the Fermi level the density of states, per eV and atom and averaged over about 0.1 eV, is highest (1.18) at the lower end of that range. Within 1.5 eV of the Fermi level it is lowest (0.14) at −0.25 eV.", "The rest of the states lies in shells that aren't named, such as most elements' outer s, or in no orbital, as between the atoms. At the Fermi level it is so large that the named shells are a poor description. Most metals' empty p shells aren't projected on, so their neighbours' counts and shares take in part of that weight."]}, "run_times": {"this_property": ["Our DFT code, r²SCAN single point with density of states (8 atoms, 384 k-points, 2,475-point k-mesh for the density of states): 41 s on 4 vCPUs (AMD EPYC)."]}}